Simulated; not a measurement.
{"formula": "PtAgBi", "space_group": "F-43m", "property": "band gap", "method": {"name": "HSE06, without phonons or spin–orbit coupling, but for the values that name the coupling", "program": "dft", "known_error": "In our tests HSE06 closed several narrow gaps, of up to 0.3 eV, and an optical one of 0.75 eV. A zero can also be false where the real crystal has a lower symmetry."}, "values": {"band_gap_eV": 0.0, "band_gap_with_spin_orbit_eV": 0.0}, "structure": {"cell": {"a": 6.473}, "sites": [["Pt", "4a", 0, 0, 0], ["Ag", "4c", 0.25, 0.25, 0.25], ["Bi", "4d", 0.75, 0.75, 0.75]], "relaxed_in": "r²SCAN", "starting_structure": "a calculated one from the Alexandria database"}, "ground_state": {"method": "r²SCAN", "program": "dft", "energy_above_hull_meV_per_atom": 85, "band_gap_eV": 0.0, "band_gap_with_spin_orbit_eV": 0.0, "magnetic_order": "none"}, "notes_on_the_results": {"notes": ["When HSE06 is made self-consistent with spin–orbit coupling, there is still no gap."]}, "run_times": {"this_property": ["HSE06 single point with band energies (3 atoms, 6×6×6 k-mesh, bands at 3 k-points): 13 s on 16 vCPUs (AMD EPYC).", "r²SCAN+SOC single point with band energies (3 atoms, 7×7×7 k-mesh, with a search for the band edges over many further k-points): 7 s on 4 vCPUs (AMD EPYC).", "HSE06+SOC single point (3 atoms, 6×6×6 k-mesh): 33 s on 16 vCPUs (AMD EPYC).", "Together these used 13 vCPU-minutes."]}}